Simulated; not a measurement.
{"formula": "Ba7SbSe5", "space_group": "Cmcm", "property": "magnetic ground state among collinear orders", "method": {"name": "r²SCAN+rVV10", "program": "dft", "known_error": "On metals with no moment on V to Ni or in an f shell in our tests, it told rightly whether a magnet has a net moment or is an antiferromagnet in 4 of 7, gave moments to 7 of 18 that have no magnetic order, and made weak magnets' moments several times too large. Its competing phases and elements may have used any of our builds. Put on one zero, their energies agreed within 0.13 meV per atom in nine of ten, but about one magnetic run in fifty ended in another state."}, "notes": ["The moments are spins alone, and a site's is that within a sphere whose radius is about 0.4 of its atom's shortest bond.", "A label such as Ba1 counts that element's sites, in the structure's order.", "The values with spin–orbit coupling rest on a further run, with no atom moved and the spins started along c. All the others leave it out.", "The polarisation is averaged over about 0.1 eV.", "r²SCAN+rVV10 can give a metal moments that are too large, or that the real one lacks, and can choose the wrong order."], "caution": "Some of these results are doubtful; see the notes after them.", "structure": {"cell": {"a": 4.737, "b": 15.345, "c": 27.574}, "sites": [["Ba", "4c", 0, 0.4626, 0.25], ["Ba", "8f", 0, 0.0906, 0.6093], ["Ba", "8f", 0, 0.1813, 0.178], ["Ba", "8f", 0, 0.3639, 0.5351], ["Sb", "4c", 0, 0.7962, 0.25], ["Se", "4a", 0, 0, 0], ["Se", "8f", 0, 0.2731, 0.0728], ["Se", "8f", 0, 0.4558, 0.6412]], "relaxed_in": "r²SCAN+rVV10", "starting_structure": "a calculated one from the Alexandria database"}, "values": {"magnetic_order": "ferromagnetic", "kind_of_order_is_decided_in_this_method": false, "net_moment_μB_per_formula_unit": 0.98, "magnetisation_T": 0.023, "site_moments_μB": {"Ba1": 0.08, "Ba3": 0.05}, "with_spin_orbit": {"net_spin_moment_μB_per_formula_unit": 0.95}, "without_it_on_the_same_k_points": {"net_spin_moment_μB_per_formula_unit": 0.95}, "list_of_orders": [{"order": "parallel spins", "energy_meV_per_magnetic_atom": 0}, {"order": "no moments", "energy_meV_per_magnetic_atom": 65}]}, "ground_state": {"method": "r²SCAN+rVV10", "program": "dft", "energy_above_hull_meV_per_atom": 28}, "notes_on_the_results": {"notes": ["By their coarse meshes of k-points, the list's energies can be several meV off.", "The magnetic order is undecided, since a rougher run with opposed spins, which are slight within the atomic spheres, ended near or below parallel spins and wasn't followed up. The values are for the lowest of the other states.", "No state is clearly lower than this one, of those found from eight collinear starts. The list's distances and energies, per magnetic atom, are from rougher runs with fewer k-points, on the structure relaxed from parallel spins. With the two compared states relaxed and with the full k-points, the best other state lies 53 meV per magnetic atom higher. Most of the moment lies outside the spheres of the atoms that count as magnetic, so these energies aren't couplings between those atoms' spins. One rougher run, whose opposed spins are slight within the atomic spheres, ended 0.3 meV per magnetic atom below parallel spins, and isn't counted among the other states. So parallel spins may lead by less or not at all. The atoms that count as magnetic here are 3/7 of the Ba.", "It isn't a half-metal: the minority spin has a gap of 0.86 eV, but the Fermi level lies 0.08 eV above it.", "The ground state's bands, in r²SCAN+rVV10, touch or overlap only slightly, and that functional can close a real gap."]}}